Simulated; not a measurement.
{"formula": "As2O3", "space_group": "P2_1", "property": "orbital make-up of the electronic states", "method": {"name": "r²SCAN+rVV10, with Löwdin's projections of the states", "program": "our DFT code", "known_error": "In our tests on 61 crystals, our DFT code and VASP agreed within 0.05 eV on a centre and 1 point on a share nine times in ten, but another choice of orbitals often changes a share by 10 to 60% of itself, and typically moves a centre by 0.1 eV, or by 0.3 for an early metal's d and 0.7 for a metal's p."}, "notes": ["Our DFT code projects the states on free atoms' orbitals, made orthogonal by Löwdin's method, and our own script averages over energy, so counts and shares are approximate.", "A shell's centre is the mean energy of the middle 80% of its filled states, over all its element's atoms, and its marks are the means around their 10% and 90% points. Its count includes its share of the bonds, so a formally empty shell has one too.", "What a shell has below the lowest energy that is counted, as in the 2s bands of N, O and F, is left out, so its count can be short.", "Energies are from the valence-band top, and states are counted down to −12 eV, or −17 for As 4s. A shell may have gaps between its marks, so its centre is a mean and needn't be a level. Weight in a distant band can pull a mark far out, and the centre too.", "The shares of the highest filled and the lowest empty state are means over any states that are degenerate with them. Those within 0.3 eV can differ, since a flatter band nearby can outweigh that state.", "The rest of the states lies in shells that aren't named, such as most elements' outer s, or in no orbital, as between the atoms.", "The remaining notes are on the crystal's structure and ground state.", "A crystal with this formula and space group has been made, but this one began from another, predicted structure, and needn't have the same arrangement of atoms.", "The gap in r²SCAN+rVV10 is typically 20 to 30% too narrow, by our tests."], "caution": "The crystal's structure or ground state is in some doubt; see the notes after the results.", "structure": {"cell": {"a": 8.049, "b": 4.536, "c": 8.886, "beta": 101.8}, "sites": [["As", "2a", 0.0603, 0, 0.1257], ["As", "2a", 0.1342, 0.3475, 0.559], ["As", "2a", 0.3647, -0.0137, 0.9466], ["As", "2a", 0.4265, 0.4261, 0.3741], ["O", "2a", 0.0238, 0.3774, 0.0696], ["O", "2a", 0.0743, 0.7269, 0.5348], ["O", "2a", 0.2186, 0.3056, 0.3859], ["O", "2a", 0.281, -0.0229, 0.1199], ["O", "2a", 0.4274, 0.3662, 0.9584], ["O", "2a", 0.4552, 0.602, 0.5605]], "relaxed_in": "r²SCAN+rVV10", "starting_structure": "a calculated one from the Alexandria database"}, "values": {"filled_shells": {"As 4s": {"electrons_per_atom": 1.4, "centre_eV": -7.26, "lower_mark_eV": -11.6, "upper_mark_eV": -0.9}, "As 4p": {"electrons_per_atom": 1.7, "centre_eV": -4.08, "lower_mark_eV": -7.3, "upper_mark_eV": -0.9}, "O 2p": {"electrons_per_atom": 4.9, "centre_eV": -3.63, "lower_mark_eV": -8.2, "upper_mark_eV": -1.3}}, "shares_within_0.3_eV_of_the_valence_band_top_percent": {"O 2p": 52, "As 4p": 26, "As 4s": 19, "the rest": 2}, "shares_within_0.3_eV_of_the_conduction_band_bottom_percent": {"As 4p": 66, "O 2p": 13, "As 4s": 4, "the rest": 18}, "shares_of_the_highest_filled_state_percent": {"O 2p": 51, "As 4p": 28, "As 4s": 19, "the rest": 2}, "shares_of_the_lowest_empty_state_percent": {"As 4p": 67, "O 2p": 12, "As 4s": 5, "the rest": 16}}, "ground_state": {"method": "r²SCAN+rVV10", "program": "our DFT code", "energy_above_hull_meV_per_atom": 8, "magnetic_order": "none"}, "notes_on_the_results": {"notes": ["The remaining notes are on the crystal's structure and ground state.", "The crystal's relaxation moved far from the starting structure.", "The crystal lies 8 meV per atom above another structure of this formula, a measured one (COD 9009693) in space group P2_1/c."]}, "run_times": {"this_property": ["Our DFT code, r²SCAN+rVV10 single point with density of states (20 atoms, 72 k-points, 588-point k-mesh for the density of states): 98 s on 16 vCPUs (AMD EPYC)."]}}